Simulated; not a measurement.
{"formula": "Hg7InS6Cl5", "space_group": "P-1", "property": "the gap in a hybrid whose exact exchange follows the crystal's screening at every distance", "method": {"name": "a range-separated dielectric-dependent hybrid, starting from the crystal as relaxed in r²SCAN+rVV10", "program": "dft", "run_in": "DD-RSH-CAM with spin–orbit coupling", "in_general": "DD-RSH-CAM (Chen et al., 2018, Phys. Rev. Materials 2, 073803) has full exact exchange at short range, and at long range a share 1/ε∞, by r²SCAN. Elements beyond Ni bring spin–orbit coupling, except beside some lanthanides. Zero-point motion is omitted. On 37 semiconductors without O or Cu, at measured cells, its mean error was 0.16 eV, and plain HSE06's 0.22. Many oxides' gaps are 0.5 to 1 eV too wide. The DFT code gives the permittivity, the screening and the levels. Our own scripts fit the range, and find the band edges, taking levels between the k-mesh's points from a like hybrid of shorter range."}, "values": {"band_gap_by_DD-RSH-CAM_in_eV": 3.09, "excess_of_the_least_direct_gap_over_the_band_gap_by_DD-RSH-CAM_in_eV": 0.03, "electronic_permittivity_by_r²SCAN": 5.36, "inverse_range_of_the_screening_in_Å⁻¹": 1.24}, "structure": {"cell": {"a": 7.41, "b": 10.382, "c": 13.747, "alpha": 108.74, "beta": 104.99, "gamma": 93.9}, "sites": [["Hg", "1a", 0, 0, 0], ["Hg", "1h", 0.5, 0.5, 0.5], ["Hg", "2i", 0.0277, 0.3893, 0.663], ["Hg", "2i", 0.2147, 0.368, 0.9444], ["Hg", "2i", 0.2887, 0.1239, 0.5617], ["Hg", "2i", 0.3125, 0.7139, 0.9404], ["Hg", "2i", 0.3703, 0.9571, 0.23], ["Hg", "2i", 0.3762, 0.4589, 0.2306], ["In", "2i", 0.1185, 0.8624, 0.6763], ["S", "2i", 0.0432, 0.4995, 0.8512], ["S", "2i", 0.1292, 0.2899, 0.5064], ["S", "2i", 0.1307, 0.8324, 0.0657], ["S", "2i", 0.3609, 0.6249, 0.3924], ["S", "2i", 0.3672, 0.2696, 0.0732], ["S", "2i", 0.396, 0.9311, 0.6015], ["Cl", "2i", 0.0261, 0.9215, 0.3282], ["Cl", "2i", 0.1372, 0.2059, 0.2489], ["Cl", "2i", 0.2611, 0.6454, 0.6687], ["Cl", "2i", 0.3226, 0.9748, 0.8674], ["Cl", "2i", 0.4829, 0.3191, 0.8301]], "relaxed_in": "r²SCAN+rVV10", "starting_structure": "a measured one from the Crystallography Open Database"}, "notes_on_the_results": {"notes": ["The DFT code calculated the crystal as relaxed in r²SCAN+rVV10, with no atom moved, and made its orbitals self-consistent in the dielectric-dependent hybrid DD-RSH-CAM. Here its share of exact exchange falls from 100% at short range to 18.7% at long range, and the rest is PBE's. The share is half way down when two electrons are 0.38 Å apart.", "The share at long range is the inverse of the electronic permittivity, which by perturbation theory in r²SCAN is 5.36, the mean of the principal values 4.79, 5.45 and 5.82.", "The inverse range, μ = 1.24 Å⁻¹, is fitted to the screening, as calculated at 2156 wavevectors in the random-phase approximation on r²SCAN's bands.", "Band gap in DD-RSH-CAM, with spin–orbit coupling: 3.09 eV, indirect, from the zone-boundary point k = (0, 0.5, −0.5) to Γ. The least direct gap is 3.12 eV, at Γ. Without the coupling the band gap is 3.08 eV. Here k is in the reciprocal axes of the conventional cell."]}, "run_times": {"this_calculation": ["r²SCAN DFPT permittivity and Born charges with their ground state (38 atoms, 16 k-points, further k-points of its own for the field's response): 10 min on 16 vCPUs (Intel Xeon).", "RPA@r²SCAN dielectric matrix at one q-point with its ground state (38 atoms, 2 k-points, 3,980 empty bands, 100 eV screening cutoff): 8.3 min on 16 vCPUs (AMD EPYC).", "DD-RSH-CAM single point (38 atoms, 6 k-points): 4.3 min on 32 vCPUs (Intel Xeon).", "DD-RSH-CAM's screened stand-in single point with band energies (38 atoms, 6 k-points, bands at 6 k-points): 5.2 min on 32 vCPUs (AMD EPYC).", "r²SCAN+SOC single point with band energies (38 atoms, 12 k-points, with a search for the band edges over many further k-points): 2.8 min on 16 vCPUs (Intel Xeon).", "DD-RSH-CAM+SOC single point (38 atoms, 6 k-points): 30 min on 32 vCPUs (AMD EPYC).", "DD-RSH-CAM's screened stand-in+SOC single point with band energies (38 atoms, 6 k-points, bands at 1 k-point): 60 min on 32 vCPUs (AMD EPYC).", "Together these used 59 vCPU-hours."]}}